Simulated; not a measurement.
{"formula": "ZrMoP", "space_group": "P-62m", "property": "optical response and colour of a metal", "method": {"name": "r²SCAN", "program": "dft", "known_error": "In our tests on 21 metals, its reflectance near 633 nm missed the measured one by 4 percentage points in the median, but by 19 to 28 in copper, TiN and AuAl₂, and in an earlier test by 38 in VN."}, "notes": ["The spectrum is that of independent particles, without local fields or spin–orbit coupling. The free electrons' damping isn't calculated, but taken as 0.1 eV. The transitions between bands are smeared by 0.1 eV, and their lifetimes, which would smooth peaks and dips, are left out.", "A reflectance is a flat surface's at normal incidence, and the colour is that of its mirror reflection in daylight. They and ε are means over polarisations. The film is free-standing and has that mean ε, and the sunlight is AM1.5G. The sphere is far smaller than the wavelength, and a value for a range is a mean over photon energy. The dip is the lowest clear local minimum from 390 to 750 nm, and its place is only rough.", "The lowest plasmon is taken as the first energy at which ε₁ rises through zero with an ε₂ under 2, or under 5 if that zero is sharp. The strongest peak of energy loss can lie far higher. Over 8 eV ε₁ often grazes zero, so the plasmon can be many eV wide, and another zero could have counted. Its energy hasn't been tested against measurement."], "structure": {"cell": {"a": 6.935, "c": 3.448}, "sites": [["Zr", "3f", 0.4035, 0, 0], ["Mo", "3g", 0.7485, 0, 0.5], ["P", "1a", 0, 0, 0], ["P", "2d", "1/3", "2/3", 0.5]], "relaxed_in": "r²SCAN", "starting_structure": "a calculated one from the Materials Project"}, "values": {"unscreened_plasma_energy_of_free_electrons_eV": 2.41, "least_unscreened_plasma_energy_over_polarisations_eV": 2.02, "polarisation_of_plasmon_and_onset": "along c", "lowest_plasmon_eV": 21.1, "interband_onset_eV": null, "reflectance_percent": {"450 nm": 51, "550 nm": 54, "633 nm": 53, "650 nm": 52}, "permittivity_at_633_nm": {"ε1": 21, "ε2": 25}, "dip_in_reflectance": {"wavelength_nm": 460, "reflectance_percent": 51}, "interband_ε2": {"0.5 eV": 33, "0.75 eV": 29, "1 eV": 20, "1.25 eV": 16, "1.5 eV": 17, "2 eV": 26, "3 eV": 26, "5 eV": 9.0}, "colour_CIELAB": {"L*": 78, "a*": -2, "b*": 2, "C*": 2}, "sunlight_absorbed_by_an_opaque_piece_percent": 48, "daylight_through_a_10_nm_film_percent": 15, "width_of_hyperbolic_range_eV": 0.0, "absorption_of_a_small_sphere_in_water_um2_per_um3": {"400 to 700 nm": 7.4, "700 to 1350 nm": 3.6}, "mean_interband_ε2_from_800_to_2500_nm": 22}, "ground_state": {"method": "r²SCAN", "program": "dft", "energy_above_hull_meV_per_atom": 0, "magnetic_order": "none"}, "notes_on_the_results": {"notes": ["The free electrons' plasma energy is 2.41 eV (2.0 across c and 3.0 along c). The plasmon is given for light polarised along c, where the crystal conducts best. That polarisation's ε₁ first rises through zero at 0.70 eV, but with an ε₂ of 26 that is too damped to count as a plasmon. The lowest zero that is sharp, or has little loss, is the plasmon at 21.10 eV.", "Up to 8 eV, the mean ε₂ of the transitions between bands has local peaks of 30 at 2.4 eV, 28 at 3.4 eV and 11 at 5.8 eV. For light polarised along c, the ε₂ of the transitions between bands is already over 1 at 0.3 eV, the lowest energy that is looked at, so no onset is given. A clear window, in which it stays under 1 just above the plasmon, is looked for only where the plasmon lies under 5 eV.", "The absorption of a small sphere of it in water has no strong, clear peak between 0.5 and 5 eV, but rises to 59 μm² per μm³ by 5 eV. The sphere's plasmon needs ε₁ near −3.5 and a small ε₂.", "From 0.50 eV to 0.70 eV, ε₁ is negative for one polarisation and positive for another, and that is the widest of several such stretches. But to count as hyperbolic it has to be larger in size than ε₂ in both, and no such range is 0.05 eV wide. Within that stretch it comes nearest at 0.61 eV, where ε is 9.5 + 34i across c and −8.7 + 28i along c."]}, "run_times": {"this_property": ["r²SCAN single point with independent-particle optics (9 atoms, 637 k-points, 74 empty bands): 11 min on 4 vCPUs (AMD EPYC)."]}}